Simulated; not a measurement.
{"material": "amorphous As₃₀Se₅₀Te₂₀", "nominal_atomic_percent": {"As": 30.0, "Se": 50.0, "Te": 20.0}, "how_its_cells_were_made": "A learned potential (a NEP) cooled 6 melts of about 100 atoms (starting temperature 1200 K) at 0.7 K/ps, under 0.3 GPa, and another, PET-MAD, annealed them. VASP, in r²SCAN+rVV10 without spin, then relaxed each glass's atoms and volume at 0 K. The melts were cooled under a load, which was chosen to bring six trial glasses near their measured densities. So fast a quench leaves more disorder than a real glass has, and the composition may really crystallise or unmix.", "cell": "Number 6 of 6. One cell's values scatter about the glass's.", "atoms_in_the_cell": {"As": 30, "Se": 50, "Te": 20}, "structure": {"method": "A learned potential's quench, last relaxed in r²SCAN+rVV10 by our DFT code.", "cubic_cell_side_angstrom": 14.603, "positions_angstrom": {"As": [[2.07, 9.25, 13.9], [10.55, 8.32, 2.91], [14.29, 9.12, 7.49], [9.91, 3.69, 6.86], [12.48, 10.76, 10.22], [10.07, 7.28, 10.63], [10.03, 10.55, 1.9], [9.28, 5.81, 13.87], [13.61, 3.79, 7.14], [4.1, 4.41, 0.02], [3.29, 10.86, 2.13], [13.94, 5.67, 3.44], [7.99, 2.81, 0.3], [5.51, 12.72, 10.51], [2.24, 3.61, 8.89], [1.14, 10.43, 10.73], [4.95, 1.7, 4.59], [10.4, 13.67, 9.73], [6.71, 11.24, 1.21], [11.31, 3.61, 4.73], [11.08, 9.78, 8.31], [4.57, 8.25, 5.1], [4.08, 5.01, 3.88], [6.2, 1.86, 10.16], [13.22, 2.29, 2.27], [3.13, 1.75, 11.5], [0.46, 9.26, 4.01], [2.24, 5.68, 12.01], [9.5, 9.44, 5.96], [7.54, 6.2, 5.35]], "Se": [[0.14, 1.36, 0.52], [3.19, 9.79, 11.8], [6.22, 11.6, 8.49], [1.74, 11.41, 0.32], [8.4, 9.77, 0.25], [4.16, 1.0, 9.29], [4.18, 14.21, 1.89], [13.25, 1.56, 13.27], [5.86, 14.34, 3.56], [12.41, 7.76, 8.22], [5.5, 10.33, 4.44], [3.31, 4.21, 6.74], [14.41, 9.04, 13.06], [12.15, 10.4, 0.8], [2.7, 14.36, 12.78], [9.5, 4.32, 3.31], [1.41, 0.48, 7.03], [8.73, 2.21, 2.57], [5.4, 6.93, 3.23], [10.59, 0.99, 11.2], [1.35, 8.59, 9.15], [1.87, 12.45, 9.58], [6.48, 1.74, 6.47], [8.65, 11.74, 5.94], [5.8, 3.48, 3.17], [7.37, 5.15, 0.62], [0.73, 7.7, 5.84], [12.03, 5.87, 4.96], [2.04, 3.72, 13.45], [8.32, 8.39, 3.98], [6.46, 12.76, 13.96], [5.32, 2.14, 12.43], [3.69, 4.98, 10.2], [2.43, 8.65, 2.79], [10.02, 3.5, 13.8], [9.25, 6.02, 7.07], [13.62, 7.93, 2.51], [4.94, 9.69, 0.75], [4.16, 6.43, 13.28], [9.07, 9.07, 9.4], [0.04, 2.54, 4.11], [12.88, 4.64, 1.53], [11.56, 9.53, 4.74], [7.32, 14.33, 10.39], [12.69, 12.99, 9.34], [11.63, 3.97, 8.53], [9.98, 0.5, 7.78], [0.39, 5.2, 8.54], [10.75, 11.08, 11.83], [6.34, 7.69, 6.78]], "Te": [[2.37, 4.78, 1.93], [0.63, 13.84, 11.37], [0.15, 13.09, 3.61], [0.64, 12.76, 6.39], [1.94, 0.54, 3.13], [12.68, 5.55, 12.09], [13.98, 6.75, 14.22], [9.24, 14.41, 13.08], [7.89, 6.26, 11.68], [9.87, 13.2, 4.32], [13.02, 12.82, 0.39], [4.05, 10.37, 7.97], [3.41, 11.57, 5.56], [14.08, 3.26, 11.52], [5.81, 4.14, 7.14], [14.0, 1.43, 8.3], [10.84, 14.41, 0.77], [6.97, 11.15, 12.02], [11.0, 8.72, 12.73], [11.68, 14.49, 6.02]]}}, "density": {"method": "The volume that VASP's r²SCAN+rVV10 gave after the learned potential's quench.", "known_error": "It was about 4% under the measured density in 32 chalcogenide glasses and films.", "g_per_cm3": 4.66}, "thermal_conductivity": {"method": "Calculated by the harmonic theory of Allen and Feldman, in r²SCAN+rVV10 without spin, by our plane-wave PAW DFT code. That relaxed the cell's atoms again at its volume, to 0.003 eV/Å, and found its force constants by perturbation theory, at 300 eV and Γ. They were interpolated to 4×4×4 wavevectors, with the long-ranged forces of the Born charges. A mode's diffusivity sums its couplings to the others by the heat flux, and we gave that sum's delta function a Gaussian's standard deviation of 0.34 meV, which is four spacings of the lower half of the modes. The modes have Bose–Einstein statistics, and the structure is frozen at every temperature. Anharmonicity, the long free paths of sound waves, any electrons' heat and a film's interfaces are left out.", "known_error": "It usually reads low, and it failed its check on changes. For about 35 chalcogenide glasses and films at room temperature, it gave a median of about 0.75 of the measured value, and 0.6 to 1.15 for eight in ten. Most bulk selenides read about 0.7, as did Ge₂Sb₂Te₅, the best-measured film, while one laboratory's films and two Te-rich glasses mostly read high. It followed the changes among bulk Ge–Ga–Se glasses, but among like tellurides it did worse than assuming none. Other temperatures are unchecked, and many such glasses soften or crystallise below 600 K.", "at_300_k_w_per_m_k": 0.143, "along_x_y_and_z_at_300_k_w_per_m_k": [0.144, 0.123, 0.163], "by_temperature_w_per_m_k": {"100 K": 0.131, "150 K": 0.138, "200 K": 0.141, "250 K": 0.143, "300 K": 0.143, "400 K": 0.144, "500 K": 0.145, "600 K": 0.145}}, "dielectric_response": {"method": "Perturbation theory in r²SCAN+rVV10 by our DFT code, on one shifted k-point, with the ions' part from the harmonic modes at Γ. One soft mode can dominate that part in a cell.", "known_error": "These weren't checked against measurements, and defect levels in a quenched cell's gap can inflate them. In 99 chalcogenide cells the electronic constant was a median 6% above that of a method in VASP, and the static one 9%. In this cell, the program warned that the k-points may be too few for this response.", "electronic_dielectric_constant": 9.86, "static_dielectric_constant": 15.2, "mean_born_charges_e": {"As": 1.72, "Se": -1.16, "Te": 0.31}}, "run_times": ["r²SCAN+rVV10 relaxation, perturbation theory with a field and Allen–Feldman sums in our DFT code (100 atoms): 1,147 s on 16 vCPUs (AMD EPYC)."]}